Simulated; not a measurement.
{"material": "amorphous SiO₂/largely crystalline HfO₂ with an oxide layer of 75% Ho and 25% Ba", "family": "dipole layers between amorphous silica and largely crystalline hafnia", "design": {"dopant": "Ba", "codopant": "Ho", "share": 75}, "added_cations_1e14_per_cm2": {"Ba": 1.81, "Ho": 5.44}, "method": "Learned potentials made this structure. NEP89 quenched the two films, and PET-MAD relaxed them, and then, with every mass set to 25 u, melted the middle of the stack at 5000 K, held it at 3200 K for 4.5 ps, cooled it to 1400 K in 9 ps and then to 100 K, and relaxed it. r²SCAN in our DFT code at 500 eV (PAW, Γ point, dipole correction) then relaxed it for up to 12 steps, towards 0.12 eV/Å. Atoms tagged 0 stayed where the potentials put them, and those tagged 2 moved as one body. The undoped stacks' and crystalline oxides' values were calculated beforehand in our DFT code, with the same PAW files. A threshold shift is the vacuum step of a blank, which is the same stack with a layer of HfO₂, less this stack's. The learned potential is poor for open 4f shells, so it melted Y in place of Ho, and only the DFT relaxation tells the two apart. There Ho is trivalent, with its 4f electrons held in the core, so their levels are left out of the gap.", "check_against_measurements": "This method missed its check: for six elements, differences between mean shifts were 0.32 V off, where 0.25 was allowed and predicting no change gives 0.44. That supports a large change's direction, and not its size. The other quantities are unchecked. No measured shift was compared for Ba. No measured shift was compared for Ho.", "limits": "There is no silicon channel, gate metal or fixed charge, and the layer was put at the interface by hand. The potentials have no explicit long-range electrostatics. PET-MAD's energies favour large dipoles more than r²SCAN's do, so it probably exaggerates differences between layers. The slab's free faces can set its gap. The melt's height is fixed by an assumed volume for each oxide, which the added thickness mostly repeats.", "note": "This is one small glass. Its step scatters from glass to glass by 0.6 to 1.2 V, depending on the layer, so only the mean of many is a prediction. A state's shares are as our DFT code divides it among the atoms, and another division would give other shares.", "caution": "Some of these results are doubtful; see the notes after them.", "zero_of_the_shifts": "The blank only adds HfO₂ to HfO₂, which should shift nothing, yet its vacuum step lies 0.26 ± 0.05 V from that of the stack with no layer, for an unknown cause. So the zero of these shifts is unsure by about that much, and those from the blank were mostly more negative than the measured ones.", "threshold_shift_of_all_cells_V": {"mean": -0.553, "standard_error": 0.078, "cells": 128, "mean_from_the_stack_with_no_layer": -0.289}, "r2SCAN": {"vacuum_step_hafnia_less_silica_eV": -0.643, "slab_gap_eV": 4.262, "highest_filled_state_shares": {"O": 0.95, "Si": 0.0, "Hf": 0.05, "Ba": 0.0, "Ho": 0.0}, "lowest_empty_state_shares": {"O": 0.51, "Si": 0.01, "Hf": 0.41, "Ba": 0.01, "Ho": 0.07}, "threshold_shift_V": -0.941, "largest_force_left_eV_per_angstrom": 0.092, "dopants": {"Ba": {"effective_coordination_number": 6.79, "oxygen_bond_angstrom": 2.804, "share_of_its_oxygens_on_Si": 0.67, "share_of_its_oxygens_on_Hf": 0.53}, "Ho": {"effective_coordination_number": 4.74, "oxygen_bond_angstrom": 2.222, "share_of_its_oxygens_on_Si": 0.46, "share_of_its_oxygens_on_Hf": 0.5}}, "Si_O_Si_bridges": 41, "oxygens_on_one_Si": 14, "O_O_bonds": 0}, "structure_from_the_learned_potentials": {"cell_angstrom": [10.5, 10.5, 29.0], "elements": "O O Si O O O O Si O O O Si O O O Si O Si Si O O O O O O O Si O Si Si O O O Si O O Si O Si O Si O O O O Si O O Si O Si O O O O Si O O Si O O Si Si O O Si Si O Si Si O O O Hf O Hf O Hf Hf Hf Hf Hf O O O O O Hf O O O O O O O Hf O Hf O Hf O Hf O O Hf O Hf O Hf O O O Hf O O O O Hf O O O O O Hf O Hf Hf O O O Hf O Hf O O O O Hf O Hf O O O O Ba O Ba O Ho O O O O O Ho Ho O Ho O O Ho O Ho", "tags": "0111011001111001111101001101100101010000011001100000110001111011000011011112221212222212111212112221222111221211112221221212112112111111222221211111111111111111111", "positions_angstrom": [[8.967, 6.445, 8.068], [10.489, 10.24, 15.145], [2.817, 3.927, 11.608], [4.964, 7.061, 9.434], [9.405, 0.626, 7.954], [6.41, 4.963, 14.664], [9.33, 4.886, 10.273], [9.169, 3.607, 6.199], [5.308, 5.463, 5.24], [1.904, 0.176, 13.237], [5.066, 7.237, 14.62], [5.332, 5.868, 15.459], [9.879, 8.55, 8.909], [7.286, 8.563, 7.831], [1.901, 3.538, 7.481], [2.759, 1.546, 13.589], [7.418, 0.421, 9.613], [2.075, 4.362, 8.846], [9.048, 0.803, 9.533], [2.256, 9.55, 9.403], [4.008, 9.13, 7.32], [3.66, 4.738, 9.018], [6.119, 5.39, 7.672], [0.86, 5.498, 8.741], [5.478, 0.708, 11.375], [9.169, 6.805, 13.366], [3.455, 10.267, 8.316], [7.274, 3.576, 11.739], [0.626, 9.141, 9.898], [6.698, 5.622, 6.121], [3.082, 10.198, 5.158], [9.113, 2.288, 10.226], [2.336, 0.606, 7.492], [1.378, 9.736, 14.496], [7.866, 4.524, 5.774], [2.44, 2.64, 12.473], [9.377, 0.523, 6.327], [7.292, 7.122, 5.765], [1.704, 3.716, 5.878], [3.676, 7.601, 5.025], [1.979, 0.696, 5.897], [0.846, 7.989, 11.009], [5.869, 7.054, 11.965], [3.804, 6.419, 7.205], [4.608, 0.813, 8.838], [5.918, 3.793, 10.816], [6.027, 2.668, 9.674], [8.884, 2.026, 5.874], [8.414, 7.812, 8.742], [9.402, 3.874, 7.784], [4.685, 5.792, 8.396], [0.396, 0.261, 5.749], [1.931, 3.571, 10.239], [2.29, 5.356, 12.129], [2.661, 4.949, 5.315], [9.754, 5.168, 8.689], [0.123, 4.007, 5.516], [9.587, 3.814, 12.595], [5.76, 0.622, 13.03], [6.321, 5.178, 10.128], [7.637, 7.491, 10.122], [7.172, 8.71, 6.197], [8.865, 3.549, 11.198], [4.482, 3.865, 11.534], [8.358, 9.813, 5.828], [4.127, 9.036, 5.704], [3.829, 6.07, 5.622], [2.122, 2.226, 5.321], [6.213, 6.766, 10.465], [5.915, 1.062, 9.868], [5.762, 9.239, 5.531], [10.25, 0.004, 10.326], [5.637, 4.261, 18.267], [7.434, 3.194, 18.214], [0.597, 2.15, 16.992], [3.856, 9.34, 22.44], [0.354, 5.458, 23.92], [2.103, 1.503, 23.544], [0.263, 8.328, 18.433], [7.351, 4.096, 22.451], [5.588, 5.606, 19.786], [2.104, 6.755, 23.549], [9.094, 5.506, 21.969], [7.356, 7.903, 23.975], [9.092, 0.255, 21.957], [0.354, 7.901, 23.971], [1.369, 10.176, 18.069], [0.353, 4.092, 22.446], [3.856, 6.603, 19.352], [0.569, 6.821, 19.793], [7.497, 9.665, 20.357], [5.606, 8.225, 22.16], [3.579, 2.78, 16.911], [2.102, 5.505, 21.965], [0.352, 4.366, 20.35], [2.181, 4.204, 16.051], [7.351, 2.65, 23.973], [7.353, 9.342, 22.441], [9.1, 2.979, 22.157], [9.086, 5.725, 19.734], [9.103, 8.225, 22.157], [0.352, 9.34, 22.442], [7.348, 0.208, 23.915], [9.269, 6.968, 18.02], [7.4, 7.782, 17.501], [0.344, 9.452, 20.291], [9.099, 1.505, 23.543], [5.602, 2.979, 22.159], [2.085, 0.319, 19.861], [5.605, 5.507, 21.967], [3.644, 9.569, 20.364], [7.906, 2.622, 16.296], [0.293, 2.948, 18.882], [6.079, 1.85, 19.003], [3.855, 0.206, 23.914], [2.105, 2.976, 22.154], [0.354, 2.649, 23.966], [9.173, 0.158, 19.885], [5.601, 0.256, 21.955], [3.854, 7.9, 23.971], [7.412, 4.317, 20.248], [2.104, 8.226, 22.157], [6.07, 9.162, 17.786], [5.605, 6.754, 23.553], [8.163, 8.006, 15.682], [2.379, 1.081, 16.831], [5.601, 1.501, 23.544], [9.133, 9.613, 18.056], [3.886, 4.183, 20.286], [0.345, 0.208, 23.913], [4.249, 2.748, 18.739], [8.85, 1.737, 18.641], [2.167, 5.585, 19.787], [6.019, 6.444, 16.864], [7.206, 6.764, 19.453], [0.25, 1.459, 20.215], [7.35, 5.459, 23.931], [9.102, 6.756, 23.553], [3.85, 2.648, 23.973], [3.854, 4.092, 22.448], [2.1, 0.253, 21.961], [1.764, 4.587, 18.051], [3.853, 5.458, 23.922], [2.282, 2.279, 19.254], [3.471, 8.019, 12.381], [1.239, 7.633, 16.943], [3.77, 8.122, 16.932], [3.781, 0.634, 18.325], [7.076, 7.734, 13.733], [3.826, 5.279, 15.767], [6.93, 1.58, 13.571], [1.329, 8.179, 14.069], [2.611, 10.047, 15.569], [6.028, 9.582, 13.342], [10.272, 7.083, 15.348], [9.299, 0.82, 16.551], [0.715, 5.128, 15.175], [5.558, 10.26, 19.546], [4.326, 1.152, 13.649], [9.19, 4.294, 18.34], [0.143, 6.101, 12.053], [2.23, 2.245, 14.965], [7.77, 3.409, 14.155]]}, "structure_after_r2SCAN": {"cell_angstrom": [10.5, 10.5, 29.0], "elements": "O O Si O O O O Si O O O Si O O O Si O Si Si O O O O O O O Si O Si Si O O O Si O O Si O Si O Si O O O O Si O O Si O Si O O O O Si O O Si O O Si Si O O Si Si O Si Si O O O Hf O Hf O Hf Hf Hf Hf Hf O O O O O Hf O O O O O O O Hf O Hf O Hf O Hf O O Hf O Hf O Hf O O O Hf O O O O Hf O O O O O Hf O Hf Hf O O O Hf O Hf O O O O Hf O Hf O O O O Ba O Ba O Ho O O O O O Ho Ho O Ho O O Ho O Ho", "tags": "0111011001111001111101001101100101010000011001100000110001111011000011011112221212222212111212112221222111221211112221221212112112111111222221211111111111111111111", "positions_angstrom": [[8.967, 6.445, 8.068], [10.386, 9.945, 15.05], [2.79, 3.829, 11.612], [4.978, 7.057, 9.435], [9.405, 0.626, 7.954], [6.42, 4.768, 14.692], [9.344, 4.882, 10.279], [9.169, 3.607, 6.199], [5.308, 5.463, 5.24], [1.789, -0.02, 13.145], [5.074, 7.044, 14.63], [5.306, 5.657, 15.454], [9.863, 8.566, 8.891], [7.286, 8.563, 7.831], [1.901, 3.538, 7.481], [2.666, 1.336, 13.51], [7.423, 0.388, 9.611], [2.069, 4.353, 8.852], [9.043, 0.796, 9.533], [2.24, 9.541, 9.382], [4.008, 9.13, 7.32], [3.642, 4.761, 9.03], [6.119, 5.39, 7.672], [0.86, 5.498, 8.741], [5.449, 0.528, 11.348], [9.117, 6.678, 13.326], [3.455, 10.267, 8.316], [7.277, 3.604, 11.764], [0.625, 9.136, 9.884], [6.698, 5.622, 6.121], [3.082, 10.198, 5.158], [9.077, 2.284, 10.221], [2.336, 0.606, 7.492], [1.274, 9.486, 14.376], [7.866, 4.524, 5.774], [2.437, 2.494, 12.426], [9.377, 0.523, 6.327], [7.292, 7.122, 5.765], [1.704, 3.716, 5.878], [3.676, 7.601, 5.025], [1.979, 0.696, 5.897], [0.808, 7.954, 10.97], [5.895, 6.969, 11.969], [3.804, 6.419, 7.205], [4.608, 0.813, 8.838], [5.91, 3.764, 10.853], [6.026, 2.608, 9.749], [8.884, 2.026, 5.874], [8.414, 7.812, 8.742], [9.402, 3.874, 7.784], [4.685, 5.792, 8.396], [0.396, 0.261, 5.749], [1.932, 3.519, 10.218], [2.257, 5.254, 12.145], [2.661, 4.949, 5.315], [9.754, 5.168, 8.689], [0.123, 4.007, 5.516], [9.602, 3.747, 12.597], [5.707, 0.485, 13.004], [6.283, 5.132, 10.106], [7.64, 7.456, 10.114], [7.172, 8.71, 6.197], [8.864, 3.542, 11.207], [4.46, 3.82, 11.553], [8.358, 9.813, 5.828], [4.127, 9.036, 5.704], [3.829, 6.07, 5.622], [2.122, 2.226, 5.321], [6.224, 6.722, 10.457], [5.912, 1.001, 9.884], [5.762, 9.239, 5.531], [10.245, -0.004, 10.324], [5.61, 3.901, 18.163], [7.406, 2.852, 18.164], [0.501, 1.702, 16.942], [3.835, 8.932, 22.361], [0.333, 5.051, 23.841], [2.082, 1.095, 23.465], [0.251, 7.958, 18.373], [7.33, 3.688, 22.371], [5.553, 5.221, 19.707], [2.083, 6.348, 23.469], [9.073, 5.098, 21.89], [7.335, 7.496, 23.896], [9.07, -0.153, 21.878], [0.332, 7.494, 23.892], [1.438, 9.753, 17.995], [0.332, 3.685, 22.367], [3.814, 6.218, 19.307], [0.575, 6.439, 19.721], [7.476, 9.278, 20.267], [5.585, 7.818, 22.08], [3.525, 2.463, 16.807], [2.082, 5.097, 21.886], [0.332, 3.974, 20.278], [2.165, 3.946, 15.96], [7.33, 2.243, 23.894], [7.332, 8.934, 22.362], [9.079, 2.572, 22.078], [9.07, 5.356, 19.678], [9.082, 7.818, 22.077], [0.331, 8.933, 22.363], [7.327, -0.199, 23.836], [9.228, 6.641, 18.024], [7.363, 7.474, 17.526], [0.323, 9.078, 20.214], [9.078, 1.097, 23.464], [5.581, 2.571, 22.08], [2.071, -0.056, 19.782], [5.584, 5.1, 21.888], [3.64, 9.203, 20.269], [7.902, 2.319, 16.228], [0.249, 2.573, 18.804], [6.051, 1.505, 18.937], [3.834, -0.202, 23.834], [2.084, 2.568, 22.075], [0.333, 2.241, 23.887], [9.149, -0.209, 19.811], [5.58, -0.152, 21.876], [3.833, 7.492, 23.892], [7.383, 3.923, 20.161], [2.083, 7.818, 22.077], [6.072, 8.898, 17.747], [5.584, 6.347, 23.474], [8.121, 7.672, 15.706], [2.325, 0.764, 16.755], [5.58, 1.094, 23.464], [9.157, 9.286, 17.977], [3.867, 3.775, 20.197], [0.324, -0.2, 23.834], [4.223, 2.388, 18.623], [8.799, 1.386, 18.591], [2.143, 5.186, 19.723], [5.913, 6.189, 16.906], [7.171, 6.378, 19.429], [0.238, 1.08, 20.133], [7.329, 5.051, 23.852], [9.081, 6.348, 23.473], [3.829, 2.24, 23.894], [3.833, 3.684, 22.368], [2.08, -0.155, 21.882], [1.716, 4.214, 17.964], [3.832, 5.05, 23.843], [2.24, 1.888, 19.106], [3.497, 7.817, 12.454], [1.199, 7.299, 16.851], [3.722, 7.92, 16.986], [3.793, 0.297, 18.219], [7.063, 7.598, 13.757], [3.798, 5.034, 15.686], [6.798, 1.55, 13.494], [1.213, 7.924, 13.934], [2.521, 9.754, 15.444], [6.096, 9.482, 13.388], [10.219, 6.82, 15.284], [9.204, 0.486, 16.487], [0.674, 4.885, 15.147], [5.547, 9.957, 19.509], [4.222, 0.895, 13.59], [9.172, 3.949, 18.27], [0.152, 6.113, 12.037], [2.122, 1.994, 14.9], [7.784, 3.255, 14.159]]}, "notes_on_the_results": {"known_limit": "Where our DFT code holds a lanthanide's 4f shell in the core, it uses pslibrary's PAW files with an added f projector. That projector was set by agreement with VASP, so a repeat in VASP isn't wholly independent. "}, "run_times": ["melt and quench of 2 cells with the learned potential PET-MAD, 64 runs (163 atoms): 2,783 to 5,676 s each on 4 vCPUs (AMD EPYC, Intel Xeon).", "r²SCAN relaxation in our DFT code, 128 runs (163 atoms): 131 to 1,271 s each on 16 vCPUs (AMD EPYC, Intel Xeon).", "HSE06 single point in our DFT code, 4 runs (163 atoms): 660 to 1,453 s each on 16 vCPUs (Intel Xeon)."]}